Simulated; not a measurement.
{"formula": "YFe2Ge2", "space_group": "I4/mmm", "property": "vacancy", "of": {"defect": "Fe vacancy", "charge": 0}, "method": {"name": "r²SCAN supercell, relaxed in a fixed cell", "program": "dft", "known_error": "In 25 pure metals the vacancy's energy was 0.3 eV from the measured one on average and up to 1.1 eV off; no alloy or metallic compound was checked, and of magnetic compounds only two oxides, whose O vacancies were 0.3 and 0.9 eV too high."}, "notes": ["It is in a ferromagnetic supercell of 60 atoms that repeats every 10.9 Å.", "In the compound the chemical potential of Fe is at most its element's, and wherever it is lower, the vacancy costs less by as much.", "The remaining notes are on the crystal's structure and ground state.", "r²SCAN can give a metal moments that are too large, or that the real one lacks, and can choose the wrong order."], "structure": {"cell": {"a": 3.919, "c": 10.878}, "sites": [["Y", "2a", 0, 0, 0], ["Fe", "4d", 0, 0.5, 0.25], ["Ge", "4e", 0, 0, 0.3857]], "relaxed_in": "r²SCAN", "starting_structure": "a calculated one from the Materials Project"}, "values": {"formation_energy_with_its_atom_put_in_its_element_eV": 0.99, "the_same_with_no_atom_moved_eV": 1.17, "element_as": "ferromagnetic bcc Fe (space group Im-3m)", "change_of_net_moment_muB": -2.3}, "ground_state": {"method": "r²SCAN", "program": "dft", "energy_above_hull_meV_per_atom": 0, "magnetic_order": "ferromagnetic"}, "notes_on_the_results": {"notes": ["Relaxing moves the nearest atoms: 4 Ge by 0.15 Å inwards; 4 Fe by 0.10 Å outwards.", "A learned potential (PET-OMat) gave DFT its first guess, and found no other low minimum by pushing the atoms around this vacancy."]}, "run_times": {"this_property": ["The learned potential PET-OMat, relaxations of a supercell with a vacancy (59 atoms, 1 defect position): 24 s on 16 vCPUs (Intel Xeon).", "r²SCAN relaxation in a fixed cell, 2 runs (16 k-points, spin-polarised, 4 steps): 67 s (60 atoms) and 87 s (59 atoms) on 16 vCPUs.", "r²SCAN single point, 2 runs (5 atoms, spin-polarised): 7 s (192 k-points) and 18 s (1,728 k-points) on 4 vCPUs (AMD EPYC).", "r²SCAN single point, 2 runs (59 atoms, spin-polarised): 46 s (16 k-points) and 5.0 min (144 k-points) on 16 vCPUs (AMD EPYC).", "Together these used 2.3 vCPU-hours.", "Its runs, timed or not, include those on the perfect crystal, but not any shared ones behind its element's energy."]}}